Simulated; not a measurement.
{"reaction": "[Sn(H₂O)₅]²⁺ + C₂H₈N₂ ⇌ [Sn(C₂H₉N₂)(OH)(H₂O)₂]²⁺ + 2 H₂O", "what": "Binding of C₂H₈N₂, to give Sn(II) with 1 × ethylenediamine, at a net charge of +2", "ligand": {"name": "ethylenediamine", "as_a_neutral_molecule": "C₂H₈N₂", "SMILES_without_its_movable_protons,_and_with_its_donors_numbered": "[NH2:1]CC[NH2:2]"}, "about": "An equilibrium in water at 25 °C and infinite dilution, of the sort that decides what wet etches, cleans and polishes dissolve and keep in solution. A complex here has one central atom, and is given in its lowest form found, with whatever number of bound waters that has. Ions and ligands are crossed to fill series, so many of these species would really precipitate, polymerise or react further, or form too slowly to be seen, and none of that is considered.", "series": ["Binding of C₂H₈N₂, to give M(II) with 1 × ethylenediamine, at a net charge of +2", "Binding of L, with a charge of 0, to give Sn(II) with 1 × L, at a net charge of +2", "Binding of C₂H₈N₂, to give Sn(II) with n × ethylenediamine, at a net charge of +2"], "method": {"solvent": "There are two models of the water, both inside a continuum. The fuller one gives each solute 12 explicit outer waters, beyond any that are bound to its centre. The other has no outer waters. The continuum has no hydrogen bonds, and hydrates small or highly charged ions too weakly, so without outer waters a reaction that neutralises charge is often too favourable by many powers of ten.", "structures": "The learned potential OrbMol-v2, with a cheap continuum and corrections from DFT, searched the number of bound waters, the donors, the protons' places, the shape and the conformation. The lowest forms were then relaxed in B3LYP-D4 by PySCF, in C-PCM water with SMD's radii, with def2-SVP on H to F, def2-TZVP on heavier atoms (less the main groups' f functions), and diffuse functions on N, chalcogens and halogens. They were ranked by their free energy in ωB97M-V, the main method, less 8 kJ/mol for each bound water, which is our estimate of its gain from outer waters. The lowest was given outer waters, as were any close second and any likely form with one or two more bound waters, which may last only among outer ones. The lowest of those was then taken, by that method and the potential's vibrations, or by DFT's own where those were in doubt. It's used in every method. The model with no outer waters uses the form from which that cluster was begun, which needn't be its own lowest. Except under its clusters, a species is described below as it is with no outer waters.", "outer_waters": "The learned potential searched about 250 arrangements of the outer waters on that form, and B3LYP-D4 relaxed the whole of the likeliest cluster in which the solute keeps its protons and ligands. Its vibrations are from one-sided differences of DFT's forces, less the potential's estimate of their anharmonic error. A solute X has the chemical potential of X(H₂O)₁₂, less that of (H₂O)₁₂ at a twelfth of the liquid's concentration. One minimum so stands for the liquid's many arrangements. Bound waters may come off as it relaxes, which leaves more than 12 outer ones, and those further ones are subtracted at water's own chemical potential. The solute's conformation isn't searched again among the waters, so it may keep an inner hydrogen bond that they would really open. A free ligand, or an ion with only water's ligands, usually has the mean of two or three independent searches. Any CCSD(T) value with outer waters is ωB97M-V's, plus what CCSD(T) changes in the reaction without them, in which each proton is for this counted as H₃O⁺ less H₂O. There is none if a species has another form among the waters.", "free_energies": "All methods share the terms for nuclear motion: a rigid rotor with B3LYP-D4's unscaled harmonic vibrations, from differences of its forces, with Grimme's free-rotor entropy for modes under about 100 cm⁻¹. Small imaginary wavenumbers, which waters' nearly free turns often give, count as real. The terms include the spin's multiplicity and the symmetry number, which for a complex and its clusters is that of its donors on the nearest ideal polyhedron, halved if it's chiral and its ligand isn't. A linear complex has the whole molecule's, if that is larger. Other forms, conformers and orbital degeneracy aren't counted. Solutes are at 1 mol/L, and water is the pure liquid.", "further_searches": "The outer waters of [Sn(H₂O)₅]²⁺ were searched three more times than usual, since its first result was in doubt, and it has the mean of the clusters that are given below.", "energies": "Final energies are single points by PySCF, in the def2-TZVPD basis with density fitting, in SMD's continuum of water at 25 °C, with SMD18's radii for Br and I and at least 2 Å for each metal. Elements past Kr have def2's scalar-relativistic core potentials, and there is no other relativity, no spin–orbit coupling and no counterpoise correction. The second continuum is C-PCM, with 1.2 times the van der Waals radii (1.32 Å for H, and at least 2.4 Å for metals) and no surface tensions. The values in a vacuum are on the same structures. There most ions with two or more negative charges don't bind their last electrons, which only the basis holds in. CCSD(T) is a composite estimate of its basis limit in a vacuum, with ωB97M-V's solvation energy added: Hartree–Fock in quadruple zeta, MP2's correlation extrapolated from triple and quadruple zeta (both by PySCF), and Psi4's DLPNO-CCSD(T) less its local MP2 in triple zeta, with its normal cut-offs, but for a tight one on pairs and looser ones on triples. The bases are jun-cc-pV(n+d)Z for H, B to F and Al to Cl, cc-pwCVnZ for the d block, and aug-cc-pwCVnZ less its highest diffuse shell for the heavier p block, with core potentials from Cu on. The d block's outer cores and the heavier p block's d shells are correlated, and other cores are frozen. On 14 small reactions of ours, the local approximation was 0.014 eV (0.6% of their mean size) from canonical CCSD(T) on average, and at most 0.04 eV (3%), and bound every complex a little too weakly.", "water": "With outer waters, a water molecule's chemical potential is the step from (H₂O)₁₂ to (H₂O)₁₃, by the means of about 16 searches of each. Without them, it's that of one molecule in the continuum, at 55.34 mol/L.", "properties": "Charges, spins and Wiberg's bond orders are of ωB97M-V's orbitals in SMD, in intrinsic atomic orbitals that are built on the free atoms' Hartree–Fock orbitals. The frontier levels are that calculation's too, where the lowest empty one is often a diffuse state, and the dipole is about the centre of mass.", "tests": "Of 464 species that were searched again with twice the starts, 13 came out over 14 kJ/mol lower with outer waters, which is 2.5 powers of ten in a constant, and 13 as much higher. The largest fall was 25 kJ/mol. Of 925 searches of outer waters on ions that had several, 1 ended over 25 kJ/mol above their middle one, or the lower of two. Such a stray is left out, but wouldn't be noticed in a complex with a ligand, which nearly always has only one. In 189 reactions with no outer waters, ωB97M-V/def2-QZVPPD was 2.9 kJ/mol from the main method on average (4.2% of their free energies' mean size). In 189 reactions with no outer waters, ωB97M-V by Psi4 was 0.9 kJ/mol from the main method on average (1.3% of their free energies' mean size).", "runs": "The runs below include those on rival forms, whose warnings needn't apply to the forms that are used."}, "doubts": ["Some of these results are doubtful; see the notes after them."], "results": [{"model": "with 12 outer waters", "equation": "[Sn(H₂O)₅]²⁺ + C₂H₈N₂ ⇌ [Sn(C₂H₉N₂)(OH)(H₂O)₂]²⁺ + 2 H₂O", "known_error": "Against 553 binding constants that were measured, or follow from measured constants, ωB97M-V's values with 12 outer waters were 2.5 powers of ten off on average (50% of their mean size), with a mean error of +1.8. The other methods' average misses were: PBE0-D3(BJ) 3.3, r²SCAN-D4 2.9, CCSD(T) 2.5 (on 131). Between like-charged cases that differ only in the ion or the ligand, the 2741 changes were off by 67% of their measured mean size, and 92% of the 1754 of a power of ten or more had the right sign. Within one oxidation state, the 2708 changes were off by 67% of their measured mean size, and 92% of the 1736 of a power of ten or more had the right sign. The check of ωB97M-V, whose marks were 2 powers of ten, 50% and 85%, was missed. For the 172 with a ligand that we class, like this one, as binding by two donors, the mean error was +2.3, with a standard deviation of 1.8. For the 78 with this case's charges, the mean error was +2.4, with a standard deviation of 1.8. For the 15 with this ion, the mean error was +0.1, with a standard deviation of 3.9. For the 21 with this ligand, the mean error was +2.8, with a standard deviation of 1.6.", "scatter": "Independent searches of one solute's outer waters scatter by about 6 kJ/mol, which here is a standard deviation of about 1.3 in the value.", "log₁₀ K of binding": {"ωB97M-V": 11.2, "PBE0-D3(BJ)": 11.7, "r²SCAN-D4": 11.0}, "agreement": "The 3 methods agree in sign, and span 0.7, or 6% of ωB97M-V's value. They share the structures and the model of the water, whose errors aren't in that spread."}, {"model": "with no outer waters", "equation": "[Sn(H₂O)₅]²⁺ + C₂H₈N₂ ⇌ [Sn(C₂H₉N₂)(OH)(H₂O)₃]²⁺ + H₂O", "known_error": "Against 553 binding constants that were measured, or follow from measured constants, ωB97M-V's values with no outer waters were 9.3 powers of ten off on average (185% of their mean size), with a mean error of +9.3. The other methods' average misses were: PBE0-D3(BJ) 10.0, r²SCAN-D4 10.1, LC-ωPBE-D3(BJ) 10.4, CCSD(T) 9.1 (on 188). Between like-charged cases that differ only in the ion or the ligand, the 2741 changes were off by 121% of their measured mean size, and 93% of the 1754 of a power of ten or more had the right sign. Within one oxidation state, the 2708 changes were off by 120% of their measured mean size, and 93% of the 1736 of a power of ten or more had the right sign. The check of ωB97M-V, whose marks were 2 powers of ten, 50% and 85%, was missed. For the 172 with a ligand that we class, like this one, as binding by two donors, the mean error was +9.8, with a standard deviation of 4.6. For the 78 with this case's charges, the mean error was +4.3, with a standard deviation of 3.5. For the 15 with this ion, the mean error was +10.8, with a standard deviation of 7.8. For the 21 with this ligand, the mean error was +5.5, with a standard deviation of 1.2.", "log₁₀ K of binding": {"ωB97M-V": 11.2, "PBE0-D3(BJ)": 13.0, "r²SCAN-D4": 12.7, "LC-ωPBE-D3(BJ)": 13.5, "CCSD(T)": 12.6}, "agreement": "The 5 methods agree in sign, and span 2.3, or 21% of ωB97M-V's value. They share the structures and the model of the water, whose errors aren't in that spread.", "in_another_continuum": {"ωB97M-V in C-PCM": 16.2}}], "free_energy's_parts_kJ_per_mol": {"ωB97M-V energy in a vacuum": -200.0, "ωB97M-V SMD solvation": 106.1, "B3LYP-D4 nuclear motion, with spin and symmetry": 30.2, "total with no outer waters": -63.7, "ωB97M-V change to the model with outer waters": -0.3, "total with 12 outer waters": -64.0}, "species": [{"species": "[Sn(H₂O)₅]²⁺", "spin": "singlet", "coordination_number": 5, "shape": "irregular, and nearest to square pyramidal", "bonds_to_the_centre": [{"donor": "H₂O", "B3LYP-D4_lengths_Å": [2.319, 2.481, 2.482, 2.491, 2.507], "ωB97M-V_bond_orders": [0.33, 0.26, 0.25, 0.25, 0.25]}], "ωB97M-V_charges_e": {"Sn": 1.26, "H₂O, on average": 0.15}, "most_positive_proton": {"on": "O", "ωB97M-V_charge_e": 0.44, "B3LYP-D4_bond_length_Å": 0.973}, "ωB97M-V_levels_eV": {"highest filled": -10.221, "lowest empty": 0.489}, "ωB97M-V_dipole_D": 5.11, "ωB97M-V_SMD_solvation_energy_kJ_per_mol": -917.5, "CCSD_T1_diagnostic": 0.0118, "B3LYP-D4_zero_point_energy_kJ_per_mol": 315.7, "symmetry_number": 4, "searched": {"relaxations by the learned potential": 264, "constitutions ranked by DFT": 10, "forms that DFT began to relax": 6}, "other_forms": [{"form": "[Sn(H₂O)₆]²⁺", "spin": "singlet", "shape": "pentagonal pyramidal", "donors": {"H₂O": 6}, "free_energy_above_it_with_no_outer_waters_kJ_per_mol": {"ωB97M-V": 6.6, "PBE0-D3(BJ)": 8.4, "r²SCAN-D4": 5.4, "LC-ωPBE-D3(BJ)": 10.0}}, {"form": "[Sn(H₂O)₄]²⁺", "spin": "singlet", "shape": "seesaw", "donors": {"H₂O": 4}, "free_energy_above_it_with_no_outer_waters_kJ_per_mol": {"ωB97M-V": 3.4, "PBE0-D3(BJ)": 4.0, "r²SCAN-D4": 6.8, "LC-ωPBE-D3(BJ)": -0.4}}], "forms_compared_with_outer_waters": {"about": "Each is from its own search, and as DFT left it. Their free energies are by ωB97M-V and the learned potential's vibrations, and are unsure by about 10 kJ/mol. ", "forms": [{"form": "[Sn(H₂O)₅]²⁺", "spin": "singlet", "shape": "square pyramidal", "donors": {"H₂O": 5}, "free_energy_kJ_per_mol": 0}, {"form": "[Sn(H₂O)₆]²⁺", "spin": "singlet", "shape": "pentagonal pyramidal", "donors": {"H₂O": 6}}]}, "its_clusters_with_outer_waters": [{"hydrogen_bonds_given_to_the_outer_waters": 8, "hydrogen_bonds_taken_from_them": 2, "ωB97M-V_charge_on_them_e": 0.56, "B3LYP-D4_bonds_to_the_centre_Å": {"H₂O": [2.218, 2.295, 2.387, 2.653, 2.821]}, "ωB97M-V_chemical_potential_less_that_with_no_outer_waters_kJ_per_mol": -32.2}, {"hydrogen_bonds_given_to_the_outer_waters": 9, "hydrogen_bonds_taken_from_them": 3, "ωB97M-V_charge_on_them_e": 0.55, "B3LYP-D4_bonds_to_the_centre_Å": {"H₂O": [2.281, 2.332, 2.442, 2.587, 2.758]}, "ωB97M-V_chemical_potential_less_that_with_no_outer_waters_kJ_per_mol": -6.0}, {"hydrogen_bonds_given_to_the_outer_waters": 9, "hydrogen_bonds_taken_from_them": 2, "ωB97M-V_charge_on_them_e": 0.58, "B3LYP-D4_bonds_to_the_centre_Å": {"H₂O": [2.224, 2.322, 2.39, 2.698, 2.752]}, "ωB97M-V_chemical_potential_less_that_with_no_outer_waters_kJ_per_mol": -17.1}, {"hydrogen_bonds_given_to_the_outer_waters": 10, "hydrogen_bonds_taken_from_them": 2, "ωB97M-V_charge_on_them_e": 0.6, "B3LYP-D4_bonds_to_the_centre_Å": {"H₂O": [2.259, 2.321, 2.441, 2.565, 2.777]}, "ωB97M-V_chemical_potential_less_that_with_no_outer_waters_kJ_per_mol": -20.9}, {"hydrogen_bonds_given_to_the_outer_waters": 10, "hydrogen_bonds_taken_from_them": 2, "ωB97M-V_charge_on_them_e": 0.63, "B3LYP-D4_bonds_to_the_centre_Å": {"H₂O": [2.229, 2.364, 2.514, 2.525, 2.742]}, "ωB97M-V_chemical_potential_less_that_with_no_outer_waters_kJ_per_mol": -21.6}]}, {"species": "C₂H₈N₂", "spin": "singlet", "most_positive_proton": {"on": "N", "ωB97M-V_charge_e": 0.289, "B3LYP-D4_bond_length_Å": 1.022}, "ωB97M-V_most_negative_donor's_charge_e": -0.72, "ωB97M-V_levels_eV": {"highest filled": -8.885, "lowest empty": 1.43}, "ωB97M-V_dipole_D": 0.48, "ωB97M-V_SMD_solvation_energy_kJ_per_mol": -39.3, "CCSD_T1_diagnostic": 0.0093, "B3LYP-D4_zero_point_energy_kJ_per_mol": 288.7, "symmetry_number": 2, "searched": {"relaxations by the learned potential": 132, "constitutions ranked by DFT": 1, "forms that DFT began to relax": 5}, "its_clusters_with_outer_waters": [{"hydrogen_bonds_given_to_the_outer_waters": 0, "hydrogen_bonds_taken_from_them": 2, "ωB97M-V_charge_on_them_e": -0.24, "ωB97M-V_chemical_potential_less_that_with_no_outer_waters_kJ_per_mol": 13.5}, {"hydrogen_bonds_given_to_the_outer_waters": 1, "hydrogen_bonds_taken_from_them": 2, "ωB97M-V_charge_on_them_e": -0.2, "ωB97M-V_chemical_potential_less_that_with_no_outer_waters_kJ_per_mol": 15.6}, {"hydrogen_bonds_given_to_the_outer_waters": 1, "hydrogen_bonds_taken_from_them": 2, "ωB97M-V_charge_on_them_e": -0.24, "ωB97M-V_chemical_potential_less_that_with_no_outer_waters_kJ_per_mol": 13.2}]}, {"species": "[Sn(C₂H₉N₂)(OH)(H₂O)₃]²⁺", "spin": "singlet", "coordination_number": 5, "shape": "irregular, and nearest to square pyramidal", "opposite_each_other": ["H₂O and H₂O"], "bonds_to_the_centre": [{"donor": "amine N of C₂H₉N₂", "B3LYP-D4_lengths_Å": [2.408], "ωB97M-V_bond_orders": [0.4]}, {"donor": "OH", "B3LYP-D4_lengths_Å": [2.101], "ωB97M-V_bond_orders": [0.6]}, {"donor": "H₂O", "B3LYP-D4_lengths_Å": [2.548, 2.608, 2.855], "ωB97M-V_bond_orders": [0.22, 0.19, 0.12]}], "ωB97M-V_charges_e": {"Sn": 1.1, "C₂H₉N₂": 1.12, "H₂O, on average": 0.1, "OH": -0.53}, "the_ligands'_movable_protons_are_on": {"amine N": 1}, "most_positive_proton": {"on": "O", "ωB97M-V_charge_e": 0.427, "B3LYP-D4_bond_length_Å": 0.972}, "ωB97M-V_levels_eV": {"highest filled": -9.332, "lowest empty": 0.607}, "ωB97M-V_dipole_D": 9.2, "ωB97M-V_SMD_solvation_energy_kJ_per_mol": -819.9, "CCSD_T1_diagnostic": 0.0117, "B3LYP-D4_zero_point_energy_kJ_per_mol": 554.6, "symmetry_number": 1, "searched": {"relaxations by the learned potential": 176, "constitutions ranked by DFT": 16, "forms that DFT began to relax": 9}, "other_forms": [{"form": "[Sn(C₂H₈N₂)(H₂O)₂]²⁺", "spin": "singlet", "shape": "seesaw", "donors": {"amine N of C₂H₈N₂": 2, "H₂O": 2}, "free_energy_above_it_with_no_outer_waters_kJ_per_mol": {"ωB97M-V": -21.9, "PBE0-D3(BJ)": -20.3, "r²SCAN-D4": -12.8, "LC-ωPBE-D3(BJ)": -26.1}}, {"form": "[Sn(C₂H₉N₂)(OH)(H₂O)₂]²⁺", "spin": "singlet", "shape": "seesaw", "donors": {"amine N of C₂H₉N₂": 1, "H₂O": 2, "OH": 1}, "the_ligands'_movable_protons_are_on": {"amine N": 1}, "free_energy_above_it_with_no_outer_waters_kJ_per_mol": {"ωB97M-V": -8.1, "PBE0-D3(BJ)": -8.8, "r²SCAN-D4": -6.8, "LC-ωPBE-D3(BJ)": -10.9}}], "B3LYP-D4_harmonic_wavenumbers_cm⁻¹": "41 45 55 69 90 94 100 113 120 131 140 147 165 178 208 230 242 270 293 320 345 348 368 395 424 426 451 483 497 607 784 840 871 959 1014 1079 1093 1132 1202 1259 1324 1348 1400 1440 1454 1474 1534 1570 1570 1582 1585 1607 1644 2674 3067 3090 3128 3156 3437 3455 3513 3520 3740 3746 3758 3794 3820 3827 3839", "B3LYP-D4_atoms_Å": "Sn 0.000 0.000 0.000; N -3.435 -0.161 1.551; C -2.917 -0.816 2.784; C -1.499 -0.407 3.142; N -0.473 -0.889 2.187; H -3.336 0.862 1.599; H -4.429 -0.377 1.416; H -3.581 -0.542 3.614; H -2.987 -1.903 2.629; H -1.421 0.687 3.224; H -1.295 -0.825 4.140; H -0.591 -1.897 2.036; H 0.444 -0.798 2.636; O -1.417 1.920 0.894; O -1.840 -0.900 -0.464; O -0.982 1.492 -2.227; O 0.766 -2.492 -0.046; H 0.130 -3.029 -0.548; H -2.157 -0.625 -1.339; H -0.416 2.261 -2.403; H -0.991 2.396 1.627; H 1.611 -2.607 -0.510; H -2.898 -0.478 0.681; H -1.501 2.576 0.182; H -1.868 1.868 -2.102", "forms_compared_with_outer_waters": {"about": "Each is from its own search, and as DFT left it. Their free energies are by ωB97M-V and B3LYP-D4's vibrations, since the learned potential's were in doubt here.", "forms": [{"form": "[Sn(C₂H₉N₂)(OH)(H₂O)₂]²⁺", "spin": "singlet", "shape": "seesaw", "donors": {"amine N of C₂H₉N₂": 1, "H₂O": 2, "OH": 1}, "the_ligands'_movable_protons_are_on": {"amine N": 1}, "free_energy_kJ_per_mol": 0}, {"form": "[Sn(C₂H₈N₂)(H₂O)₂]²⁺", "spin": "singlet", "shape": "seesaw", "donors": {"amine N of C₂H₈N₂": 2, "H₂O": 2}, "free_energy_kJ_per_mol": 14}]}, "its_clusters_with_outer_waters": [{"its_form_in_this_cluster": {"form": "[Sn(C₂H₉N₂)(OH)(H₂O)₂]²⁺", "spin": "singlet", "shape": "seesaw", "donors": {"amine N of C₂H₉N₂": 1, "H₂O": 2, "OH": 1}, "the_ligands'_movable_protons_are_on": {"amine N": 1}}, "hydrogen_bonds_given_to_the_outer_waters": 7, "hydrogen_bonds_taken_from_them": 2, "ωB97M-V_charge_on_them_e": 0.3, "B3LYP-D4_bonds_to_the_centre_Å": {"amine N of C₂H₉N₂": [2.355], "OH": [2.114], "H₂O": [2.481, 2.597]}, "ωB97M-V_chemical_potential_less_that_with_no_outer_waters_kJ_per_mol": -14.9}], "the_first_cluster's_B3LYP-D4_atoms_Å": "Sn 0.000 0.000 0.000; N -3.694 -0.589 0.903; C -3.261 -1.359 2.098; C -1.944 -0.885 2.689; N -0.765 -1.228 1.859; H -3.904 0.387 1.139; H -4.539 -1.017 0.477; H -4.049 -1.265 2.857; H -3.196 -2.414 1.799; H -1.962 0.201 2.860; H -1.843 -1.372 3.671; H -0.845 -2.206 1.552; H 0.076 -1.195 2.460; O -1.616 1.739 0.722; O -1.724 -0.745 -0.970; O -0.702 1.925 -2.634; O 0.885 -2.395 -0.473; H 0.216 -3.079 -0.218; H -1.939 -0.233 -1.765; H -0.498 2.723 -3.144; H -1.108 2.583 0.815; H 0.966 -2.429 -1.464; H -2.959 -0.592 0.141; H -2.243 1.884 -0.027; H -1.614 2.061 -2.285; O -3.056 -1.617 -3.964; H -2.170 -1.182 -4.029; H -2.958 -2.279 -3.250; O -5.419 -1.967 -0.870; H -5.328 -1.256 -1.550; H -6.340 -2.263 -0.907; O -0.604 -0.393 -4.105; H -0.353 -0.169 -5.031; H -0.620 0.462 -3.606; O -2.847 -3.097 -1.472; H -3.777 -2.923 -1.219; H -2.385 -2.234 -1.278; O -4.702 0.036 -2.618; H -5.373 0.387 -3.223; H -4.097 -0.522 -3.183; O -0.089 3.988 0.970; H 0.287 4.228 0.108; H -0.557 4.786 1.262; O 1.089 -2.306 -3.158; H 0.812 -3.122 -3.601; H 0.470 -1.607 -3.495; O 3.052 -2.207 1.176; H 2.308 -2.352 0.541; H 3.428 -3.086 1.335; O 1.786 -1.135 3.368; H 2.300 -1.505 2.609; H 2.100 -0.223 3.460; O -1.105 -4.026 0.425; H -0.979 -4.986 0.444; H -1.825 -3.857 -0.232; O -3.224 2.068 -1.500; H -3.783 1.346 -1.887; H -3.736 2.884 -1.603; O 0.105 0.069 -6.735; H 0.980 0.476 -6.839; H -0.496 0.661 -7.214"}], "notes_on_the_results": {"doubts": ["C₂H₈N₂: In a cluster with outer waters: It has an imaginary wavenumber of 102i cm⁻¹, which was counted as real, so it may not be a minimum."]}, "run_times": ["a search by a learned potential (OrbMol-v2, with a cheap continuum), with single points by B3LYP-D4 in C-PCM water in PySCF, 3 runs (3 to 19 atoms): 18 to 232 s each on 8 vCPUs (AMD EPYC).", "relaxation of the likeliest forms by B3LYP-D4 in C-PCM water, in PySCF, 3 runs (13 to 25 atoms): 118 to 755 s each on 8 vCPUs (AMD EPYC, Intel Xeon).", "a search by a learned potential (OrbMol-v2, with a cheap continuum), with single points and forces by B3LYP-D4 in C-PCM water in PySCF, 2 runs (19 to 25 atoms): 189 to 510 s each on 8 vCPUs (AMD EPYC).", "relaxation of the likeliest forms by B3LYP-D4 in C-PCM water, in PySCF, 2 runs (3 to 12 atoms): 17 to 76 s each on 4 vCPUs (AMD EPYC).", "vibrations by B3LYP-D4 in C-PCM water, in PySCF, 3 runs (3 to 13 atoms): 5 to 442 s each on 4 vCPUs (AMD EPYC).", "def2-TZVPD single points in PySCF, in four functionals in SMD water, and in ωB97M-V also in C-PCM and a vacuum, 13 runs (3 to 25 atoms): 11 to 764 s each on 4 vCPUs (AMD EPYC, Intel Xeon).", "vibrations by B3LYP-D4 in C-PCM water, in PySCF, 5 runs (16 to 25 atoms): 189 to 644 s each on 16 vCPUs (AMD EPYC, Intel Xeon).", "a search of outer waters by a learned potential (OrbMol-v2, with a cheap continuum), 12 runs (48 to 61 atoms): 456 to 1,487 s each on 32 vCPUs (AMD EPYC, Intel Xeon).", "relaxation with outer waters by B3LYP-D4 in C-PCM water, in PySCF, 12 runs (48 to 61 atoms): 406 to 1,326 s each on 16 vCPUs (AMD EPYC).", "def2-TZVPD single points in PySCF, in three functionals in SMD water, 11 runs (48 to 55 atoms): 549 to 1,156 s each on 16 vCPUs (AMD EPYC, Intel Xeon).", "vibrations with outer waters by B3LYP-D4 in C-PCM water, in PySCF, 18 runs (48 to 61 atoms): 1,207 to 2,083 s each on 32 vCPUs (AMD EPYC, Intel Xeon).", "def2-TZVPD single points in PySCF, in three functionals in SMD water (61 atoms): 1,278 s on 32 vCPUs (AMD EPYC)."]}